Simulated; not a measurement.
{"formula": "K4Mo2O6S2·3H2O", "space_group": "C2/c", "property": "phonon spectrum", "method": {"name": "harmonic phonons by finite displacements in r²SCAN", "program": "The DFT code for the forces and phonopy 4.13 for the interpolation, with our own scripts for the force constants and sums", "known_error": "In our tests of r²SCAN on insulators without moments, the highest optical frequency at Γ, without any longitudinal shift, was typically 1.3% from the measured one (91 crystals) and the entropy at 298 K 1.2% (62), with nine in ten within about 6 and 4%, but one soft polar mode was 30% too low."}, "notes": ["The force constants are from frozen waves at 6 distinct wavevectors, on a superlattice that is at least 12 Å across.", "The LO–TO splitting is from Born charges and ε∞ found by perturbation theory with r²SCAN.", "The optical frequencies at Γ are without the shift of the longitudinal modes.", "The sums over the modes are given whether or not the crystal survives to each temperature, and leave out anharmonicity and thermal expansion.", "An instability between the calculated wavevectors could be missed, as could a weak one to a uniform strain.", "The Debye temperature is that of a Debye spectrum with the same mean frequency, and can lie far from the usual one, which rests on the sound waves.", "The dispersion's lines are in the reciprocal axes of the conventional cell, and run from Γ up to the wave that doubles the primitive cell. A point with * is interpolated, which is least sure for the lowest branches, and can make a real mode imaginary. At ζ = 0 the longitudinal modes have their shift for that direction. Only the lowest and the highest modes are listed, and … stands for the rest.", "Wavevectors q are in the reciprocal axes of the conventional cell.", "The remaining notes are on the crystal's structure and ground state.", "In a wide-gap oxide of Ti, V, Nb, Ta, Mo or W, the gap in r²SCAN is typically 0 to 15% below the measured edge of absorption, by our tests."], "structure": {"cell": {"a": 9.867, "b": 8.356, "c": 18.492, "beta": 99.34}, "sites": [["K", "8f", 0.0677, 0.1944, 0.0611], ["K", "8f", 0.2067, 0.0134, 0.7861], ["Mo", "8f", 0.0757, 0.3842, 0.8794], ["O", "4e", 0, 0.2097, 0.25], ["O", "8f", 0.0201, 0.4425, 0.1493], ["O", "8f", 0.1627, 0.4097, 0.9693], ["O", "8f", 0.1949, 0.1148, 0.4286], ["O", "8f", 0.1993, 0.3431, 0.8241], ["H", "8f", 0.0042, 0.2844, 0.2096], ["H", "8f", 0.2378, 0.304, 0.5789], ["H", "8f", 0.2455, 0.0446, 0.4659], ["S", "8f", 0.0647, 0.1728, 0.6235]], "relaxed_in": "r²SCAN", "starting_structure": "a calculated one from the Materials Project"}, "values": {"has_imaginary_modes": false, "highest_frequency_cm-1": 3564, "optical_frequencies_at_gamma_cm-1": [30, 32, 36, 40, 44, 52, 54, 56, 58, 66, 67, 67, 68, 76, 78, 80, 83, 88, 90, 92, 94, 95, 95, 95, 102, 104, 105, 112, 112, 116, 117, 120, 120, 121, 122, 122, 126, 131, 132, 133, 135, 136, 139, 144, 144, 146, 154, 155, 156, 160, 166, 175, 180, 184, 186, 190, 195, 213, 215, 223, 226, 233, 240, 259, 260, 261, 262, 263, 266, 275, 277, 318, 321, 324, 327, 327, 328, 330, 332, 334, 335, 339, 339, 468, 468, 469, 469, 523, 524, 527, 529, 532, 538, 567, 569, 588, 589, 628, 628, 696, 698, 721, 722, 771, 771, 842, 842, 846, 849, 856, 875, 877, 896, 900, 904, 905, 905, 1662, 1662, 1663, 1664, 1705, 1706, 3444, 3454, 3455, 3459, 3468, 3468, 3473, 3478, 3546, 3546, 3553, 3558], "highest_longitudinal_frequency_at_gamma_cm-1": 3564, "frequencies_at_zone_boundary_cm-1": {"q = (0, 0, 1/2)": [16, 16, 20, 20, 31, 31, 40, 40, 51, 51, 59, 59, 63, 63, 74, 74, 75, 75, 82, 82, 86, 86, 92, 92, 96, 96, 101, 101, 105, 105, 114, 114, 117, 117, 119, 119, 122, 122, 125, 125, 132, 132, 134, 134, 138, 138, 145, 145, 154, 154, 156, 156, 167, 167, 180, 180, 184, 184, 193, 193, 214, 214, 224, 224, 237, 237, 260, 260, 262, 262, 263, 263, 276, 276, 320, 320, 326, 326, 327, 327, 332, 332, 336, 336, 338, 338, 468, 468, 469, 469, 524, 524, 528, 528, 539, 539, 568, 568, 590, 590, 629, 629, 697, 697, 721, 721, 771, 771, 843, 843, 848, 848, 876, 876, 898, 898, 902, 902, 905, 905, 1662, 1662, 1663, 1663, 1706, 1706, 3454, 3454, 3460, 3460, 3468, 3468, 3477, 3477, 3546, 3546, 3558, 3558], "q = (1/2, 1/2, 0)": [37, 40, 43, 45, 47, 47, 53, 55, 56, 58, 61, 66, 66, 71, 72, 78, 78, 79, 80, 85, 87, 89, 91, 93, 96, 96, 98, 99, 104, 105, 109, 111, 112, 116, 119, 120, 123, 124, 126, 129, 130, 133, 133, 136, 136, 141, 143, 146, 146, 148, 152, 155, 161, 162, 172, 173, 180, 183, 192, 199, 216, 219, 221, 226, 229, 236, 258, 260, 262, 262, 265, 266, 277, 280, 318, 319, 322, 322, 325, 325, 328, 331, 334, 336, 339, 340, 467, 468, 482, 488, 526, 526, 527, 531, 541, 544, 571, 572, 589, 589, 630, 631, 693, 697, 721, 723, 770, 773, 840, 843, 847, 859, 868, 870, 882, 884, 899, 901, 911, 919, 1662, 1662, 1664, 1664, 1707, 1708, 3444, 3446, 3456, 3458, 3468, 3469, 3472, 3477, 3546, 3549, 3551, 3561], "q = (1, 0, 0)": [38, 46, 47, 48, 49, 50, 53, 54, 58, 58, 62, 62, 66, 68, 73, 74, 77, 79, 83, 85, 86, 88, 88, 91, 98, 101, 104, 105, 107, 110, 112, 114, 118, 119, 122, 124, 125, 125, 129, 132, 133, 133, 134, 137, 140, 141, 143, 144, 148, 149, 149, 154, 159, 160, 172, 174, 176, 179, 184, 191, 211, 219, 219, 223, 230, 234, 256, 258, 262, 266, 266, 270, 282, 285, 314, 315, 318, 320, 321, 322, 329, 330, 334, 335, 339, 339, 475, 477, 477, 478, 526, 526, 530, 531, 541, 542, 576, 578, 589, 590, 629, 630, 694, 695, 720, 720, 769, 769, 838, 849, 858, 864, 869, 875, 875, 877, 904, 906, 912, 914, 1662, 1662, 1664, 1665, 1707, 1707, 3444, 3444, 3454, 3457, 3469, 3469, 3471, 3474, 3548, 3549, 3553, 3555], "q = (1/2, 1/2, 1/2)": [39, 41, 44, 45, 46, 48, 49, 52, 55, 57, 66, 66, 68, 73, 74, 75, 77, 79, 80, 85, 87, 89, 89, 92, 95, 95, 96, 102, 104, 107, 109, 110, 113, 116, 117, 122, 123, 123, 128, 129, 129, 132, 135, 136, 137, 139, 143, 145, 147, 150, 151, 155, 161, 162, 172, 177, 178, 181, 195, 198, 217, 217, 221, 225, 233, 233, 259, 259, 260, 264, 264, 266, 279, 279, 318, 320, 321, 324, 324, 325, 328, 330, 335, 337, 338, 339, 467, 468, 482, 488, 526, 526, 527, 532, 539, 546, 571, 572, 589, 589, 631, 631, 693, 697, 721, 723, 771, 772, 840, 843, 847, 863, 865, 870, 882, 884, 899, 901, 911, 919, 1662, 1662, 1663, 1664, 1707, 1708, 3444, 3446, 3455, 3459, 3468, 3470, 3470, 3478, 3546, 3549, 3551, 3561], "q = (1, 0, 1/2)": [41, 41, 49, 49, 50, 50, 54, 54, 58, 58, 61, 61, 65, 65, 75, 75, 77, 77, 84, 84, 86, 86, 92, 92, 97, 97, 105, 105, 109, 109, 114, 114, 117, 117, 121, 121, 126, 126, 131, 131, 133, 133, 134, 134, 141, 141, 144, 144, 148, 148, 151, 151, 160, 160, 174, 174, 175, 175, 188, 188, 214, 214, 222, 222, 232, 232, 258, 258, 262, 262, 269, 269, 283, 283, 314, 314, 319, 319, 321, 321, 329, 329, 336, 336, 338, 338, 475, 475, 478, 478, 526, 526, 531, 531, 542, 542, 577, 577, 589, 589, 630, 630, 694, 694, 720, 720, 769, 769, 843, 843, 862, 862, 871, 871, 877, 877, 905, 905, 913, 913, 1662, 1662, 1665, 1665, 1707, 1707, 3444, 3444, 3455, 3455, 3469, 3469, 3472, 3472, 3549, 3549, 3554, 3554]}, "dispersion_cm-1": {"(ζ, 0, 0)": {"ζ = 0": [0, 0, 0, 30, 32, 36, 40, 44, 52, 54, 56, 58, 66, 67, 67, 68, 76, "…", 3477, 3478, 3546, 3546, 3558, 3558], "ζ = 1/2*": [24, 27, 35, 39, 44, 48, 51, 52, 56, 57, 63, 65, 68, 71, 74, "…", 3473, 3547, 3548, 3555, 3557], "ζ = 1": [38, 46, 47, 48, 49, 50, 53, 54, 58, 58, 61, 62, 66, 68, 73, "…", 3474, 3548, 3549, 3553, 3555]}, "(0, ζ, 0)": {"ζ = 0": [0, 0, 0, 30, 32, 36, 40, 44, 52, 54, 57, 58, 66, 67, 67, 68, 77, "…", 3473, 3482, 3546, 3546, 3553, 3563], "ζ = 1/2*": [31, 34, 42, 42, 43, 43, 53, 57, 57, 61, 63, 64, 66, 66, 73, "…", 3478, 3547, 3548, 3554, 3557], "ζ = 1": [38, 46, 47, 48, 49, 50, 53, 54, 58, 58, 61, 62, 66, 68, 73, "…", 3474, 3548, 3549, 3553, 3555]}, "(0, 0, ζ)": {"ζ = 0": [0, 0, 0, 30, 32, 36, 40, 44, 52, 54, 56, 58, 66, 67, 67, 68, 76, "…", 3477, 3477, 3546, 3546, 3558, 3558], "ζ = 1/4*": [8, 10, 16, 24, 30, 36, 42, 44, 46, 53, 58, 60, 62, 65, 71, "…", 3468, 3477, 3477, 3546, 3546, 3558, 3558], "ζ = 1/2": [16, 16, 20, 20, 31, 31, 40, 40, 51, 51, 59, 59, 63, 63, 74, 74, 75, 75, 82, 82, 86, 86, 92, 92, 96, 96, 101, 101, 105, 105, "…", 3460, 3460, 3468, 3468, 3477, 3477, 3546, 3546, 3558, 3558]}}, "density_of_states": {"bin_width_cm-1": 200, "percent_of_modes": [43, 19, 10, 6, 9, 0, 0, 0, 4, 0, 0, 0, 0, 0, 0, 0, 0, 9]}, "mean_frequency_cm-1": 648, "mean_frequency_by_element_cm-1": {"K": 115, "Mo": 270, "O": 387, "H": 1665, "S": 213}, "debye_temperature_of_the_mean_frequency_K": 1243, "widest_gap_cm-1": 1733, "branch_groups": [{"branches": 60, "range_cm-1": [0, 199], "kinetic_energy_percent": {"K": 38, "O": 36, "Mo": 12, "S": 12}}, {"branches": 6, "range_cm-1": [211, 240], "kinetic_energy_percent": {"O": 70, "K": 11}}, {"branches": 8, "range_cm-1": [256, 285], "kinetic_energy_percent": {"O": 71, "S": 16, "Mo": 10}}, {"branches": 12, "range_cm-1": [314, 342], "kinetic_energy_percent": {"O": 86}}, {"branches": 4, "range_cm-1": [467, 488], "kinetic_energy_percent": {"S": 59, "Mo": 31}}, {"branches": 6, "range_cm-1": [523, 550], "kinetic_energy_percent": {"H": 94}}, {"branches": 2, "range_cm-1": [567, 578], "kinetic_energy_percent": {"H": 97}}, {"branches": 2, "range_cm-1": [588, 591], "kinetic_energy_percent": {"H": 97}}, {"branches": 2, "range_cm-1": [628, 631], "kinetic_energy_percent": {"H": 98}}, {"branches": 2, "range_cm-1": [693, 700], "kinetic_energy_percent": {"H": 96}}, {"branches": 2, "range_cm-1": [720, 723], "kinetic_energy_percent": {"H": 94}}, {"branches": 2, "range_cm-1": [769, 778], "kinetic_energy_percent": {"H": 89}}, {"branches": 12, "range_cm-1": [838, 921], "kinetic_energy_percent": {"O": 84, "Mo": 15}}, {"branches": 4, "range_cm-1": [1662, 1666], "kinetic_energy_percent": {"H": 94}}, {"branches": 2, "range_cm-1": [1705, 1710], "kinetic_energy_percent": {"H": 93}}, {"branches": 8, "range_cm-1": [3443, 3483], "kinetic_energy_percent": {"H": 95}}, {"branches": 4, "range_cm-1": [3546, 3564], "kinetic_energy_percent": {"H": 94}}], "zero_point_energy_meV_per_atom": 120.5, "vibrational_free_energy_meV_per_atom": {"50 K": 120, "100 K": 117, "200 K": 103, "298 K": 82, "600 K": -16, "1000 K": -194}, "vibrational_entropy_J_per_K_mol_atoms": {"50 K": 3.3, "100 K": 8.8, "200 K": 17.5, "298 K": 23.9, "600 K": 37.2, "1000 K": 48.1}, "isochoric_heat_capacity_J_per_K_mol_atoms": {"50 K": 5.6, "100 K": 10.3, "200 K": 14.8, "298 K": 17.3, "600 K": 20.5, "1000 K": 22.1}, "isochoric_specific_heat_at_298_K_J_per_g_K": 0.707, "mean_on_site_force_constant_N_per_m": {"K": 36, "Mo": 881, "O": 345, "H": 265, "S": 133}, "rms_displacement_along_one_axis_at_298_K_Å": {"K": 0.168, "Mo": 0.136, "O": 0.178, "H": 0.217, "S": 0.168}, "rms_displacement_along_one_axis_at_0_K_Å": {"K": 0.067, "Mo": 0.044, "O": 0.078, "H": 0.149, "S": 0.067}, "rms_displacement_by_axis_at_298_K_Å": {"K": {"a": 0.164, "b": 0.171, "c": 0.169}, "Mo": {"a": 0.136, "b": 0.131, "c": 0.139}, "O": {"a": 0.176, "b": 0.177, "c": 0.18}, "H": {"a": 0.214, "b": 0.217, "c": 0.22}, "S": {"a": 0.167, "b": 0.146, "c": 0.188}}}, "ground_state": {"method": "r²SCAN", "program": "dft", "energy_above_hull_meV_per_atom": 0, "magnetic_order": "none"}, "notes_on_the_results": {"notes": ["The zone's boundary is listed only where a wave doubles the cell. The softest mode there has 34% of its kinetic energy on Mo, 28% on K, 25% on O and 12% on S, and moves the atoms mostly along a."]}, "run_times": {"this_property": ["r²SCAN single point, 317 runs: from 13 s (46 atoms, 32 k-points) to 4.2 min (92 atoms, 16 k-points) on 16 vCPUs, summing to 4.6 h.", "r²SCAN DFPT permittivity and Born charges with their ground state (46 atoms, 15 k-points, further k-points of its own for the field's response): 53 s on 16 vCPUs (Intel Xeon).", "phonopy, phonon spectrum and thermal properties from given force constants (46 atoms): 12 s on 4 vCPUs (AMD EPYC).", "phonopy, phonon density of states from given force constants (46 atoms): 4 s on 4 vCPUs (AMD EPYC).", "phonopy, phonon dispersion from given force constants (46 atoms): 2 s on 4 vCPUs (AMD EPYC).", "Together these used 74 vCPU-hours."]}}